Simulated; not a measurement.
{"formula": "Pb3O4", "space_group": "P4_2/mbc", "property": "an insulator's gap by self-consistent GW, the same whatever the starting functional", "method": {"name": "QSGW, starting from the crystal as relaxed in r²SCAN", "program": "VASP 6.6.1; our DFT code", "as_run": ["QSGW, by VASP on top of our DFT code's G₀W₀, on the structure that r²SCAN relaxed in our DFT code, without spin–orbit coupling or phonons. Starting from HSE06, the levels and orbitals are iterated in both G and the screening."], "by_quantity": ["band gap, least direct gap: QSGW"], "in_general": "Quasiparticle self-consistent GW iterates the levels and orbitals until they reproduce themselves, so it doesn't depend on the starting functional. Its screening lacks the attraction between electrons and holes and is too weak, so its gaps were 0.55 eV wider than measured ones on average over 154 crystals (Großmann and colleagues, 2025). Spin–orbit coupling and phonons, which both narrow gaps, are left out. Our DFT code calculates the first step and VASP the further cycles. Our own scripts extrapolate the first step in plane waves and k-points, add the cycles' change, corrected for their coarse mesh, and interpolate onto denser bands."}, "notes": ["QSGW, by VASP on top of our DFT code's G₀W₀, on the structure that r²SCAN relaxed in our DFT code, without spin–orbit coupling or phonons. Starting from HSE06, the levels and orbitals are iterated in both G and the screening."], "structure": {"cell": {"a": 8.902, "c": 6.631}, "sites": [["Pb", "4d", 0, 0.5, 0.25], ["Pb", "8h", 0.1453, 0.1641, 0], ["O", "8g", 0.3289, 0.8289, 0.25], ["O", "8h", 0.0945, 0.6342, 0]], "relaxed_in": "r²SCAN", "starting_structure": "a measured one from the Crystallography Open Database"}, "values": {"band_gap_by_QSGW_in_eV": 3.22, "least_direct_gap_by_QSGW_in_eV": 3.28}, "notes_on_the_results": {"notes": ["Band gap by QSGW: 3.22 eV, indirect, from M to Γ. The least direct gap is 3.28 eV, at Γ.", "Between the two edge states HSE06 gives a gap of 2.09 eV, one step of GW from it gives 2.80 and QSGW gives 3.22.", "Spin–orbit coupling narrows r²SCAN's gap by 0.04 eV, which isn't included."], "on_the_method": {"caveats": ["The numerical error is about ±0.14 eV, its largest part from interpolating between the mesh's k-points."], "uncertainty_of_the_calculation": {"band gap": "0.14 eV"}}}, "run_times": {"this_calculation": ["Our DFT code, G₀W₀@HSE06 quasiparticle energies with their ground state, 2 runs (28 atoms, 1,325 bands, 100 eV screening cutoff): 2.1 min (8 k-points) and 4.2 min (16 k-points) on 16 vCPUs (Intel Xeon).", "Our DFT code, G₀W₀@r²SCAN quasiparticle energies with their ground state, 2 runs (28 atoms, 2 k-points): 30 s (1,325 bands, 100 eV screening cutoff) and 75 s (1,464 bands, 105 eV screening cutoff) on 4 vCPUs (AMD EPYC).", "Our DFT code, G₀W₀@r²SCAN quasiparticle energies with their ground state (28 atoms, 2 k-points, 2,709 bands, 165 eV screening cutoff): 94 s on 16 vCPUs (Intel Xeon).", "Our DFT code, G₀W₀@r²SCAN quasiparticle energies with their ground state (28 atoms, 2 k-points, 5,182 bands, 260 eV screening cutoff): 4.1 min on 60 vCPUs (Intel Xeon).", "Our DFT code, r²SCAN single point with band energies (28 atoms, 16 k-points, bands at 2 k-points): 15 s on 4 vCPUs (Intel Xeon 6975P-C).", "Our DFT code, r²SCAN+SOC single point with band energies (28 atoms, 16 k-points, with a search for the band edges over many further k-points): 21 s on 16 vCPUs (AMD EPYC)."]}}